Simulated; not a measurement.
{"formula": "Li2MnSiO4", "space_group": "Pc", "property": "altermagnetism and spin splitting", "method": {"name": "r²SCAN+U (U = 1.7 eV on Mn)", "program": "dft", "known_error": "Its classing of a given order agreed with a second analysis for all 137 antiferromagnets in our tests, so it is as sure as the calculated order and structure."}, "notes": ["In the calculated order, spins are opposed in half of the Mn–Mn pairs at 4.39 Å and in all at 4.99 Å. The real crystal's pattern can be another.", "The remaining notes are on the crystal's structure and ground state.", "In our tests on oxides of divalent Mn or Ni, the gap in r²SCAN with a U was mostly too narrow, by up to 1.8 eV.", "r²SCAN+U can choose the wrong magnetic order, or give one to a crystal that really has none."], "structure": {"cell": {"a": 4.995, "b": 5.44, "c": 8.005, "beta": 128.49}, "sites": [["Li", "2a", 0, 0.1521, 0], ["Li", "2a", 0.2518, 0.317, 0.7523], ["Mn", "2a", 0.7469, 0.3353, 0.2455], ["Si", "2a", 0.4947, 0.1694, 0.5008], ["O", "2a", 0.1732, 0.1722, 0.5067], ["O", "2a", 0.3752, 0.3209, 0.286], ["O", "2a", 0.5986, 0.1134, 0.9939], ["O", "2a", 0.8241, 0.3042, 0.717]], "relaxed_in": "r²SCAN+U (U = 1.7 eV on Mn)", "starting_structure": "a calculated one from the Materials Cloud three-dimensional crystals database, as copied in the data set Massive Atomic Diversity"}, "values": {"is_altermagnet": false, "largest_spin_moment_within_a_sphere_μB": 4.06, "best_other_order_less_best_altermagnet_meV_per_magnetic_atom": -3.2}, "ground_state": {"method": "r²SCAN+U", "program": "dft", "energy_above_hull_meV_per_atom": 7, "magnetic_order": "antiferromagnetic"}, "notes_on_the_results": {"notes": ["It isn't an altermagnet, since a translation takes one spin's atoms to the other's, which makes the two spins' bands the same at every k-point. Of the orders that were searched, the best altermagnet lies 3.2 meV per Mn higher. That compares the best order of each sort on the structure and k-points of the search's rougher runs, and so leaves out what each gains by relaxing.", "The remaining notes are on the crystal's structure and ground state.", "The crystal lies 7 meV per atom above another structure of this formula, a measured one (COD 2236685) in space group Pmn2_1."]}}